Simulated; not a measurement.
{"formula": "HgP2H4", "space_group": "Cc", "property": "relaxed structure and formation energy", "method": {"name": "r²SCAN", "program": "our DFT code", "known_error": "On layered and molecular crystals in our tests, it missed measured formation enthalpies by 0.09 eV per atom on average, and without dispersion forces made volumes 4% too large. Its competing phases and elements may have used any of our builds. Put on one zero, their energies agreed within 0.13 meV per atom in nine of ten, but about one magnetic run in fifty ended in another state."}, "notes": ["DFT took every step of the relaxation. No distortion of lower symmetry was looked for, except any that an order of spins or orbitals brings, so the crystal may be unstable against one.", "The values with spin–orbit coupling rest on a further run, with no atom moved. All the others leave it out. In our tests on six compounds, our DFT code and VASP differed by 0.01 eV per atom on average in the coupling's effect on the formation energy.", "The hull is built from a list of measured and predicted phases of these elements, in the same method. Most of those were relaxed by a learned potential and then loosely by DFT, which in a few left the potential's cell as it was.", "The formation energy leaves out zero-point energy, which matters with so much hydrogen.", "The cohesive energy is relative to free atoms, and not to free molecules.", "A label such as P1 counts that element's sites, in the structure's order.", "Our list of phases has no other structure of this formula, so none was compared.", "In a crystal of molecules, the gap in r²SCAN was typically 35 to 45% narrower than by G₀W₀ in our tests."], "caution": "Some of these results are doubtful; see the notes after them.", "structure": {"cell": {"a": 5.644, "b": 14.16, "c": 6.767, "beta": 106.78}, "sites": [["Hg", "4a", 0, 0.0498, 0], ["P", "4a", 0.0027, 0.3228, -0.007], ["P", "4a", 0.1021, 0.1893, 0.4737], ["H", "4a", -0.0372, 0.3532, 0.786], ["H", "4a", 0.0224, 0.4168, 0.0704], ["H", "4a", 0.1039, 0.2898, 0.4856], ["H", "4a", 0.148, 0.1791, 0.6905]], "relaxed_in": "r²SCAN", "before_relaxation": {"source": "a calculated one from the Alexandria database", "space_group": "Cc", "cell": {"a": 5.315, "b": 14.05, "c": 7.434, "beta": 109.9}, "sites": [["Hg", "4a", 0, 0.1209, 0], ["P", "4a", 0.0916, 0.3746, 0.0034], ["P", "4a", 0.1657, 0.1255, 0.5042], ["H", "4a", 0.0112, 0.3735, 0.7987], ["H", "4a", 0.111, 0.4763, 0.012], ["H", "4a", 0.1472, 0.2273, 0.5014], ["H", "4a", 0.2487, 0.1217, 0.7089]]}}, "values": {"formation_energy_eV_per_atom": 0.02, "energy_above_hull_meV_per_atom": 46, "cohesive_energy_eV_per_atom": 2.35, "band_gap_eV": 2.78, "gap_is_direct": false, "least_direct_gap_eV": 2.89, "density_g_per_cm3": 3.42, "volume_Å3_per_atom": 18.49, "magnetic_order": "none", "formation_energy_with_spin_orbit_eV_per_atom": 0.031, "band_gap_with_spin_orbit_eV": 2.71, "least_direct_gap_with_spin_orbit_eV": 2.81, "dimensions_of_bonding": 0, "is_polar": true, "nearest_neighbours_Å": {"P–H": 1.42, "Hg–H": 3.07}, "neighbours": {"Hg": "7 H at 3.07 to 3.50 Å", "P1 and P2": "2 H at 1.42 Å (93° apart) and 1 P at 2.23 Å", "H1 and H3": "1 P at 1.42 Å and 1 Hg at 3.09 to 3.17 Å", "H2": "1 P at 1.42 Å and 3 Hg (1 at 3.38, 1 at 3.41 and 1 at 3.43 Å)", "H4": "1 P at 1.42 Å and 2 Hg at 3.07 and 3.50 Å"}, "shortest_distances_of_other_pairs_Å": {"Hg–P": 3.45, "Hg–Hg": 3.67}, "lowest_mixture_of_other_formulas": [{"formula": "PH3", "space_group": "Pnma", "share_of_atoms": 0.753, "formation_energy_eV_per_atom": -0.032, "structure_is_from": "our own calculations"}, {"formula": "Hg", "share_of_atoms": 0.143}, {"formula": "P15H", "space_group": "P-1", "share_of_atoms": 0.104, "formation_energy_eV_per_atom": -0.017, "structure_is_by_analogy": true}], "energy_above_that_mixture_meV_per_atom": 46, "lower_form_from_a_second_start": {"space_group": "Cc", "cell": {"a": 6.888, "b": 12.553, "c": 6.165, "beta": 112.8}, "sites": [["Hg", "4a", 0, 0.0364, 0], ["P", "4a", -0.049, 0.3489, -0.057], ["P", "4a", 0.0953, 0.3216, 0.6799], ["H", "4a", 0.1327, 0.3125, 1.1353], ["H", "4a", 0.0189, 0.4568, -0.0176], ["H", "4a", -0.0909, 0.3502, 0.4843], ["H", "4a", 0.0436, 0.2112, 0.6532]]}}, "notes_on_the_results": {"notes": ["The crystal's relaxation moved far from the starting structure.", "Through its 7 H, Hg shares edges with 2 Hg, and corners with 4 Hg. That count leaves out P.", "The strongest bonds, judged by their lengths, form separate P₂H₄ groups and single Hg atoms, and the shortest contact between those is H–H at 2.55 Å. That joins two of one kind of part, and not parts of different kinds. Between atoms other than H it is P–P at 3.43 Å.", "Started from a learned potential's guess instead, DFT relaxes the crystal into another form, with space group Cc and 17.55 Å³ per atom, which is 4 meV per atom lower.", "Neighbours in that form: Hg has 9 H at 3.16 to 3.75 Å and 2 Hg at 3.22 Å (Hg–Hg–Hg 147°). P1 and P2 have 2 H at 1.42 to 1.43 Å (92 to 93° apart) and 1 P at 2.23 Å. H1 and H4 have 1 P at 1.42 to 1.43 Å and 2 Hg at 3.16 to 3.60 Å. H2 has 1 P at 1.42 Å and 4 Hg at 3.42 to 3.75 Å. H3 has 1 P at 1.42 Å and 1 Hg at 3.19 Å. The shortest Hg–P distance is 3.55 Å.", "In that form the strongest bonds, judged by their lengths, form chains and separate P₂H₄ groups, and the shortest contact between those is H–H at 2.54 Å. That joins two of one kind of part, and not parts of different kinds. Between atoms other than H it is Hg–P at 3.55 Å.", "The other values and the later notes are of the crystal, and not of that form.", "The formation energy is relative to solid Hg, black P (measured enthalpies usually start from red P or else from white P, which lies higher) and H₂ molecules.", "No moments survive from a start with parallel spins.", "The band gap is indirect, from a point near k = (0.5, 0, −0.58) to the zone-boundary point k = (0.5, 0.5, 0). The least direct gap lies at a point near k = (0.5, 0.5, −0.1). Here k is in the reciprocal axes of the conventional cell."]}, "run_times": {"relaxation_and_ground_state": ["The learned potential PET-MAD, first guess at the structure, which DFT may not use (14 atoms): 28 s on 4 vCPUs (AMD EPYC).", "Our DFT code, r²SCAN single point, 3 runs (14 atoms): from 4 s (24 k-points) to 29 s (45 k-points, spin-polarised) on 4 vCPUs, summing to 61 s.", "Our DFT code, r²SCAN relaxation, 5 runs (14 atoms): from 4 s (40 k-points, 2 steps) to 17 s (45 k-points, 19 steps) on 16 vCPUs (Intel Xeon), summing to 58 s.", "Our DFT code, r²SCAN relaxation, 3 runs (14 atoms, 24 k-points): from 7 s (5 steps) to 57 s (17 steps) on 4 vCPUs, summing to 76 s.", "Our DFT code, r²SCAN single point with band energies (14 atoms, 36 k-points, bands at 98 k-points): 5 s on 16 vCPUs (Intel Xeon).", "Our DFT code, r²SCAN single point with band energies, 2 runs (14 atoms, 36 k-points): 5 s (bands at 10 k-points) and 9 s (bands at 34 k-points) on 4 vCPUs (AMD EPYC).", "Our DFT code, r²SCAN+SOC single point with band energies (14 atoms, 24 k-points, bands at 12 k-points): 9 s on 16 vCPUs (Intel Xeon).", "Together these used 31 vCPU-minutes."]}}